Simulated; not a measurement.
{"material": "amorphous SiO₂/largely crystalline HfO₂ with an oxide layer of 75% Tb and 25% Ti", "family": "dipole layers between amorphous silica and largely crystalline hafnia", "design": {"dopant": "Ti", "codopant": "Tb", "share": 75}, "added_cations_1e14_per_cm2": {"Tb": 5.44, "Ti": 1.81}, "method": "Learned potentials made this structure. NEP89 quenched the two films, and PET-MAD relaxed them, and then, with every mass set to 25 u, melted the middle of the stack at 5000 K, held it at 3200 K for 4.5 ps, cooled it to 1400 K in 9 ps and then to 100 K, and relaxed it. r²SCAN in our DFT code at 500 eV (PAW, Γ point, dipole correction) then relaxed it for up to 12 steps, towards 0.12 eV/Å. Atoms tagged 0 stayed where the potentials put them, and those tagged 2 moved as one body. The undoped stacks' and crystalline oxides' values were calculated beforehand in our DFT code, with the same PAW files. A threshold shift is the vacuum step of a blank, which is the same stack with a layer of HfO₂, less this stack's. The learned potential is poor for open 4f shells, so it melted Y in place of Tb, and only the DFT relaxation tells the two apart. There Tb is trivalent, with its 4f electrons held in the core, so their levels are left out of the gap.", "check_against_measurements": "This method missed its check: for six elements, differences between mean shifts were 0.32 V off, where 0.25 was allowed and predicting no change gives 0.44. That supports a large change's direction, and not its size. The other quantities are unchecked. No measured shift was compared for Tb. Measured with Ti alone, in other stacks: about +0.25 V for 1 nm of its oxide (Maeng et al., Applied Physics Letters 96, 082905, 2010).", "limits": "There is no silicon channel, gate metal or fixed charge, and the layer was put at the interface by hand. The potentials have no explicit long-range electrostatics. PET-MAD's energies favour large dipoles more than r²SCAN's do, so it probably exaggerates differences between layers. The slab's free faces can set its gap. The melt's height is fixed by an assumed volume for each oxide, which the added thickness mostly repeats.", "note": "This is one small glass. Its step scatters from glass to glass by 0.6 to 1.2 V, depending on the layer, so only the mean of many is a prediction. A state's shares are as our DFT code divides it among the atoms, and another division would give other shares.", "caution": "Some of these results are doubtful; see the notes after them.", "zero_of_the_shifts": "The blank only adds HfO₂ to HfO₂, which should shift nothing, yet its vacuum step lies 0.26 ± 0.05 V from that of the stack with no layer, for an unknown cause. So the zero of these shifts is unsure by about that much, and those from the blank were mostly more negative than the measured ones. This layer's mean shift is negative from the blank and positive from the stack with no layer, so the calculation doesn't show which way it moves a threshold.", "threshold_shift_of_all_cells_V": {"mean": -0.257, "standard_error": 0.068, "cells": 128, "mean_from_the_stack_with_no_layer": 0.008}, "r2SCAN": {"vacuum_step_hafnia_less_silica_eV": -1.35, "slab_gap_eV": 3.617, "highest_filled_state_shares": {"O": 0.95, "Si": 0.01, "Hf": 0.01, "Tb": 0.02, "Ti": 0.01}, "lowest_empty_state_shares": {"O": 0.22, "Si": 0.0, "Hf": 0.04, "Tb": 0.01, "Ti": 0.72}, "threshold_shift_V": -0.242, "largest_force_left_eV_per_angstrom": 0.09, "dopants": {"Tb": {"effective_coordination_number": 5.21, "oxygen_bond_angstrom": 2.279, "share_of_its_oxygens_on_Si": 0.29, "share_of_its_oxygens_on_Hf": 0.64}, "Ti": {"effective_coordination_number": 5.02, "oxygen_bond_angstrom": 1.912, "share_of_its_oxygens_on_Si": 0.27, "share_of_its_oxygens_on_Hf": 0.55}}, "Si_O_Si_bridges": 44, "oxygens_on_one_Si": 8, "O_O_bonds": 0}, "structure_from_the_learned_potentials": {"cell_angstrom": [10.5, 10.5, 29.0], "elements": "O O O Si O Si O Si O O O Si Si O Si O Si O O Si O O O Si Si O O O Si Si O Si O Si O Si O Si O Si O O Si O Si O O O O Si O O O O O O O O O O Si O Si O Si O O O O O Si O O O O O Hf O Hf Hf Hf Hf O O O O Hf O O Hf O O Hf O O Hf O O Hf O O O Hf O O O O Hf O Hf Hf O O O Hf O Hf O Hf O Hf O O Hf O O O O O O O O O O Hf Hf O Hf O Hf O O Hf O O O Tb O O O Tb O O Tb Tb Tb O O Ti O Tb O O O Ti", "tags": "000101100101110000010110110111000110101010011011010010101100001101010001111121112211212122222212221121112121221222111212111222212112112122122112111111111111111111111", "positions_angstrom": [[5.747, 2.725, 7.577], [1.735, 3.892, 5.608], [0.318, 4.396, 7.755], [6.104, 3.328, 8.999], [6.294, 5.914, 7.437], [4.805, 3.4, 10.909], [1.548, 4.071, 10.258], [0.259, 4.372, 6.128], [9.318, 0.576, 5.347], [7.659, 5.006, 12.053], [5.131, 6.697, 5.341], [9.633, 8.968, 11.468], [0.508, 4.936, 9.336], [0.974, 1.974, 11.778], [8.843, 1.992, 6.007], [10.344, 5.91, 5.724], [7.461, 5.685, 8.539], [9.013, 8.357, 5.987], [1.593, 8.544, 7.711], [6.71, 7.893, 10.61], [6.5, 4.325, 5.386], [5.542, 8.768, 9.887], [9.644, 0.041, 12.135], [5.953, 2.95, 5.988], [1.39, 8.047, 9.272], [6.085, 7.155, 11.99], [3.918, 0.04, 8.574], [9.657, 4.916, 10.29], [9.153, 4.378, 11.789], [4.175, 8.922, 8.968], [9.634, 3.344, 5.517], [9.035, 6.769, 6.189], [1.346, 0.962, 8.379], [2.018, 3.223, 11.6], [5.124, 4.393, 12.175], [6.416, 5.857, 5.808], [0.225, 8.724, 10.252], [2.049, 9.017, 6.228], [6.016, 2.402, 10.357], [10.226, 0.905, 8.41], [7.112, 6.581, 9.796], [4.352, 7.884, 7.68], [3.193, 3.701, 6.336], [1.075, 6.462, 9.235], [6.248, 5.547, 12.544], [0.735, 9.336, 5.371], [2.885, 8.406, 9.853], [9.931, 9.409, 16.269], [9.304, 1.963, 7.576], [5.136, 0.716, 14.508], [8.743, 6.346, 7.761], [9.842, 10.011, 7.683], [10.077, 4.76, 13.021], [4.4, 3.028, 5.423], [8.075, 8.711, 10.95], [3.531, 5.275, 6.818], [4.902, 4.329, 9.548], [3.464, 2.577, 11.136], [7.236, 1.981, 5.672], [2.794, 10.474, 6.336], [9.833, 9.723, 6.083], [7.792, 6.409, 5.233], [9.963, 1.511, 11.437], [4.753, 9.988, 13.574], [3.943, 6.858, 6.444], [9.746, 1.07, 9.906], [7.516, 4.09, 8.856], [9.923, 8.253, 12.881], [2.828, 7.73, 5.63], [3.059, 2.506, 7.459], [2.815, 0.906, 7.688], [8.971, 2.741, 11.74], [5.238, 0.083, 16.106], [9.498, 1.054, 14.83], [0.192, 5.266, 17.735], [7.489, 9.335, 14.453], [0.467, 5.556, 23.336], [5.69, 5.434, 19.722], [9.1, 4.017, 18.259], [0.34, 1.493, 19.734], [2.218, 8.22, 22.232], [7.466, 5.557, 23.336], [9.179, 0.176, 19.879], [0.441, 7.885, 18.095], [7.468, 6.809, 21.753], [3.573, 10.438, 18.454], [9.216, 8.22, 22.234], [5.736, 2.749, 20.105], [7.465, 4.085, 21.949], [5.714, 2.969, 22.238], [0.466, 9.335, 21.949], [9.215, 4.409, 23.764], [7.468, 0.304, 23.342], [7.464, 1.558, 21.761], [5.768, 4.181, 16.146], [0.467, 0.304, 23.343], [5.721, 9.657, 23.764], [2.216, 4.407, 23.766], [1.954, 4.193, 17.739], [2.268, 2.301, 20.005], [7.469, 9.338, 21.945], [5.662, 7.908, 20.018], [7.391, 6.68, 19.616], [7.418, 2.746, 18.093], [5.711, 1.601, 23.715], [5.888, 7.415, 16.192], [2.215, 6.849, 23.704], [0.339, 6.552, 19.6], [5.716, 6.852, 23.706], [3.965, 5.556, 23.334], [5.673, 3.987, 18.237], [3.963, 4.083, 21.946], [9.214, 9.656, 23.767], [9.218, 1.599, 23.715], [2.172, 8.951, 18.14], [9.256, 7.98, 20.108], [9.333, 9.596, 14.383], [2.214, 1.597, 23.717], [9.275, 9.256, 18.31], [5.714, 4.411, 23.76], [4.209, 1.395, 19.701], [3.778, 7.75, 17.976], [4.554, 2.235, 17.888], [2.214, 2.966, 22.241], [0.466, 6.808, 21.751], [3.967, 6.809, 21.751], [2.219, 9.654, 23.762], [7.644, 8.068, 18.166], [9.219, 6.85, 23.708], [5.868, 0.166, 19.63], [2.216, 8.058, 20.064], [0.466, 1.556, 21.759], [2.034, 5.432, 19.606], [7.371, 5.35, 17.838], [9.214, 2.969, 22.24], [3.893, 6.486, 19.569], [3.963, 1.558, 21.759], [5.719, 8.22, 22.232], [9.109, 5.443, 19.76], [3.969, 0.304, 23.342], [3.971, 9.336, 21.948], [9.172, 2.756, 20.074], [7.508, 1.292, 19.561], [0.466, 4.084, 21.949], [5.848, 5.832, 14.082], [2.374, 3.962, 12.979], [7.675, 1.849, 15.922], [2.28, 2.347, 16.731], [2.282, 10.184, 16.324], [0.255, 2.701, 18.122], [5.71, 9.102, 17.934], [6.394, 1.655, 14.244], [2.039, 4.804, 15.817], [0.477, 1.046, 16.437], [10.251, 5.077, 15.118], [3.747, 3.979, 14.648], [3.873, 1.748, 14.838], [9.151, 3.525, 16.184], [3.55, 1.009, 16.674], [3.847, 4.894, 18.072], [5.778, 8.227, 14.145], [8.385, 6.184, 15.293], [7.901, 0.253, 17.679], [0.72, 10.496, 18.455], [6.801, 5.856, 15.983]]}, "structure_after_r2SCAN": {"cell_angstrom": [10.5, 10.5, 29.0], "elements": "O O O Si O Si O Si O O O Si Si O Si O Si O O Si O O O Si Si O O O Si Si O Si O Si O Si O Si O Si O O Si O Si O O O O Si O O O O O O O O O O Si O Si O Si O O O O O Si O O O O O Hf O Hf Hf Hf Hf O O O O Hf O O Hf O O Hf O O Hf O O Hf O O O Hf O O O O Hf O Hf Hf O O O Hf O Hf O Hf O Hf O O Hf O O O O O O O O O O Hf Hf O Hf O Hf O O Hf O O O Tb O O O Tb O O Tb Tb Tb O O Ti O Tb O O O Ti", "tags": "000101100101110000010110110111000110101010011011010010101100001101010001111121112211212122222212221121112121221222111212111222212112112122122112111111111111111111111", "positions_angstrom": [[5.747, 2.725, 7.577], [1.735, 3.892, 5.608], [0.318, 4.396, 7.755], [6.088, 3.346, 8.992], [6.294, 5.914, 7.437], [4.736, 3.454, 10.854], [1.444, 4.053, 10.213], [0.259, 4.372, 6.128], [9.318, 0.576, 5.347], [7.578, 5.058, 11.997], [5.131, 6.697, 5.341], [9.636, 9.005, 11.373], [0.462, 4.972, 9.304], [0.923, 2.022, 11.818], [8.843, 1.992, 6.007], [10.344, 5.91, 5.724], [7.461, 5.685, 8.539], [9.013, 8.357, 5.987], [1.593, 8.544, 7.711], [6.734, 7.964, 10.511], [6.5, 4.325, 5.386], [5.586, 8.84, 9.79], [9.607, 0.081, 12.051], [5.953, 2.95, 5.988], [1.42, 8.051, 9.265], [6.072, 7.27, 11.879], [3.918, 0.04, 8.574], [9.568, 5.001, 10.186], [9.07, 4.451, 11.677], [4.183, 8.937, 8.947], [9.634, 3.344, 5.517], [9.035, 6.769, 6.189], [1.346, 0.962, 8.379], [1.953, 3.277, 11.57], [5.032, 4.526, 12.054], [6.416, 5.857, 5.808], [0.266, 8.776, 10.209], [2.049, 9.017, 6.228], [5.961, 2.449, 10.359], [10.226, 0.905, 8.41], [7.099, 6.604, 9.768], [4.352, 7.884, 7.68], [3.193, 3.701, 6.336], [1.084, 6.475, 9.234], [6.166, 5.658, 12.421], [0.735, 9.336, 5.371], [2.915, 8.398, 9.849], [9.892, 9.683, 15.955], [9.304, 1.963, 7.576], [5.08, 0.912, 14.031], [8.743, 6.346, 7.761], [9.842, 10.011, 7.683], [10.057, 4.878, 12.83], [4.4, 3.028, 5.423], [8.105, 8.775, 10.799], [3.531, 5.275, 6.818], [4.86, 4.349, 9.469], [3.397, 2.633, 11.1], [7.236, 1.981, 5.672], [2.794, 10.474, 6.336], [9.833, 9.723, 6.083], [7.792, 6.409, 5.233], [9.922, 1.583, 11.416], [4.701, 10.206, 13.07], [3.943, 6.858, 6.444], [9.753, 1.115, 9.891], [7.516, 4.09, 8.856], [9.864, 8.296, 12.793], [2.828, 7.73, 5.63], [3.059, 2.506, 7.459], [2.815, 0.906, 7.688], [8.914, 2.814, 11.642], [5.133, 0.215, 15.618], [9.34, 1.263, 14.494], [0.114, 5.502, 17.432], [7.326, 9.496, 14.194], [0.401, 5.784, 22.922], [5.627, 5.667, 19.34], [9.035, 4.252, 17.913], [0.29, 1.727, 19.32], [2.152, 8.448, 21.817], [7.4, 5.785, 22.922], [9.129, 0.416, 19.483], [0.371, 8.112, 17.68], [7.402, 7.037, 21.338], [3.518, 10.647, 18.037], [9.15, 8.448, 21.82], [5.651, 2.974, 19.697], [7.399, 4.313, 21.534], [5.647, 3.197, 21.824], [0.4, 9.563, 21.534], [9.149, 4.637, 23.349], [7.402, 0.532, 22.928], [7.398, 1.786, 21.346], [5.849, 4.272, 15.814], [0.4, 0.531, 22.928], [5.655, 9.885, 23.349], [2.15, 4.635, 23.352], [1.88, 4.424, 17.429], [2.212, 2.564, 19.557], [7.403, 9.566, 21.531], [5.585, 8.139, 19.601], [7.332, 6.907, 19.223], [7.38, 2.97, 17.743], [5.645, 1.829, 23.3], [5.8, 7.587, 15.949], [2.148, 7.077, 23.29], [0.275, 6.798, 19.205], [5.65, 7.08, 23.292], [3.899, 5.784, 22.92], [5.628, 4.185, 17.891], [3.897, 4.311, 21.532], [9.148, 9.883, 23.352], [9.152, 1.827, 23.3], [2.096, 9.174, 17.705], [9.212, 8.221, 19.708], [9.17, 9.771, 14.137], [2.148, 1.825, 23.303], [9.206, 9.501, 17.936], [5.648, 4.639, 23.346], [4.145, 1.597, 19.285], [3.692, 7.969, 17.56], [4.552, 2.396, 17.458], [2.148, 3.194, 21.827], [0.4, 7.036, 21.337], [3.9, 7.037, 21.337], [2.153, 9.882, 23.347], [7.606, 8.293, 17.787], [9.153, 7.078, 23.294], [5.799, 0.394, 19.278], [2.139, 8.3, 19.647], [0.4, 1.784, 21.345], [1.992, 5.675, 19.211], [7.327, 5.561, 17.505], [9.148, 3.196, 21.826], [3.843, 6.722, 19.157], [3.897, 1.786, 21.345], [5.653, 8.448, 21.818], [9.039, 5.68, 19.416], [3.902, 0.532, 22.927], [3.905, 9.564, 21.534], [9.132, 2.986, 19.672], [7.444, 1.502, 19.171], [0.4, 4.311, 21.535], [5.686, 5.996, 13.92], [2.286, 4.109, 12.885], [7.547, 2.182, 15.542], [2.312, 2.663, 16.24], [2.212, 10.424, 15.911], [0.21, 2.92, 17.693], [5.66, 9.341, 17.56], [6.328, 1.868, 13.8], [1.946, 5.162, 15.582], [0.432, 1.334, 15.998], [10.218, 5.443, 14.866], [3.658, 4.162, 14.548], [3.825, 1.92, 14.42], [9.094, 3.822, 15.827], [3.524, 1.215, 16.242], [3.813, 5.073, 17.666], [5.565, 8.433, 13.917], [8.287, 6.509, 14.957], [7.775, 0.467, 17.305], [0.69, 10.739, 18.062], [6.754, 6.067, 15.678]]}, "notes_on_the_results": {"known_limit": "Where our DFT code holds a lanthanide's 4f shell in the core, it uses pslibrary's PAW files with an added f projector. That projector was set by agreement with VASP, so a repeat in VASP isn't wholly independent. "}, "run_times": ["melt and quench of 2 cells with the learned potential PET-MAD, 64 runs (165 atoms): 2,053 to 5,616 s each on 4 vCPUs (AMD EPYC, Intel Xeon).", "r²SCAN relaxation in our DFT code, 128 runs (165 atoms): 130 to 933 s each on 16 vCPUs (AMD EPYC, Intel Xeon).", "HSE06 single point in our DFT code, 4 runs (165 atoms): 661 to 766 s each on 16 vCPUs (AMD EPYC)."]}